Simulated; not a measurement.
{"formula": "Sr2CaUN4", "space_group": "P2/m", "property": "relaxed structure and formation energy", "method": {"name": "r²SCAN", "program": "dft", "known_error": "On compounds of Pa to Cm in our tests, with or without rVV10, it missed over 50 measured formation enthalpies by 0.07 to 0.08 eV per atom and 147 volumes by 2.2% on average. Its competing phases and elements may have used any of our builds. Put on one zero, their energies agreed within 0.13 meV per atom in nine of ten, but about one magnetic run in fifty ended in another state."}, "notes": ["A learned potential took the relaxation's first steps, and DFT finished it. No distortion of lower symmetry was looked for, except any that an order of spins or orbitals brings, so the crystal may be unstable against one.", "The values with spin–orbit coupling rest on a further run, with no atom moved. All the others leave it out. With Pa to Cm we haven't tested the coupling's effect on the formation energy against measurement, and it can differ much between functionals and between programs.", "The hull is built from a list of measured and predicted phases of these elements, in the same method. Most of those were relaxed by a learned potential and then loosely by DFT, which in a few left the potential's cell as it was.", "In our tests the cohesive energies of Th to Cm missed by up to 1 eV per atom.", "A label such as Sr1 counts that element's sites, in the structure's order.", "The formation energy is relative to fcc Sr (ferromagnetic in r²SCAN, unlike the real metal; the moments lower that metal by about 8 meV per Sr atom), fcc Ca, α-U and N₂ molecules.", "Our list of phases has no other structure of this formula, so none was compared.", "In our tests against measurement, r²SCAN bound U₂N₃ too strongly, by 0.12 to 0.15 eV per atom, though it had UN's formation energy right.", "Uranium has no stable isotope, so this crystal is radioactive.", "The gap in r²SCAN is typically 20 to 30% too narrow, by our tests.", "With spin–orbit coupling a gap in r²SCAN is usually too narrow, so it needn't be nearer the real one than the gap without."], "values": {"formation_energy_eV_per_atom": -1.338, "energy_above_hull_meV_per_atom": 24, "cohesive_energy_eV_per_atom": 5.12, "band_gap_eV": 1.26, "gap_is_direct": true, "least_direct_gap_eV": 1.26, "density_g_per_cm3": 6.5, "volume_Å3_per_atom": 16.27, "magnetic_order": "none", "formation_energy_with_spin_orbit_eV_per_atom": -1.361, "band_gap_with_spin_orbit_eV": 1.1, "least_direct_gap_with_spin_orbit_eV": 1.18, "dimensions_of_bonding": 3, "is_polar": false, "nearest_neighbours_Å": {"U–N": 2.05, "Ca–N": 2.46, "Sr–N": 2.57}, "neighbours": {"Sr1": "6 N (4 at 2.74 and 2 at 2.95 Å) [SrN₆ octahedron, angles 83 to 97°]", "Sr2": "6 N (2 at 2.57 and 4 at 2.63 Å) [SrN₆ octahedron, angles 75 to 105°]", "Ca": "6 N (2 at 2.46 and 4 at 2.55 Å) [CaN₆ octahedron, angles 77 to 103°]", "U": "6 N (2 at 2.05 and 4 at 2.38 Å, the nearest two 180° apart) [UN₆ octahedron, uneven bonds, angles 81 to 99°]", "N1": "1 U at 2.05 Å, 2 Ca at 2.55 Å and 3 Sr (2 at 2.63 and 1 at 2.95 Å)", "N2": "2 U at 2.38 Å, 1 Ca at 2.46 Å and 3 Sr (1 at 2.57 and 2 at 2.74 Å)"}, "shortest_distances_of_other_pairs_Å": {"Sr–Sr": 3.53, "Ca–U": 3.53, "Sr–Ca": 3.59, "Sr–U": 3.59, "Ca–Ca": 3.63, "U–U": 3.63}, "lowest_mixture_of_other_formulas": [{"formula": "Sr3UN4", "space_group": "P2/c", "share_of_atoms": 0.667, "formation_energy_eV_per_atom": -1.288, "structure_is_from": "Alexandria"}, {"formula": "Ca3UN4", "space_group": "P2/c", "share_of_atoms": 0.333, "formation_energy_eV_per_atom": -1.511, "structure_is_by_analogy": true}], "energy_above_that_mixture_meV_per_atom": 24}, "structure": {"cell": {"a": 6.061, "b": 3.627, "c": 6.25, "beta": 108.7}, "sites": [["Sr", "1a", 0, 0, 0], ["Sr", "1e", 0.5, 0.5, 0], ["Ca", "1f", 0, 0.5, 0.5], ["U", "1g", 0.5, 0, 0.5], ["N", "2m", 0.288, 0, 0.699], ["N", "2n", 0.2802, 0.5, 0.29]], "relaxed_in": "r²SCAN", "before_relaxation": {"source": "a calculated one from the Alexandria database", "space_group": "P2/m", "cell": {"a": 6.106, "b": 3.642, "c": 6.283, "beta": 108.85}, "sites": [["Sr", "1a", 0, 0, 0], ["Sr", "1e", 0.5, 0.5, 0], ["Ca", "1f", 0, 0.5, 0.5], ["U", "1g", 0.5, 0, 0.5], ["N", "2m", 0.287, 0, 0.7], ["N", "2n", 0.2833, 0.5, 0.2926]]}}, "notes_on_the_results": {"notes": ["Through its 6 N, Sr1 shares edges with 6 Sr, 4 Ca and 2 U, and corners with 6 U. Through its 6 N, Sr2 shares edges with 6 Sr, 2 Ca and 4 U, and corners with 6 Ca. Through its 6 N, Ca shares edges with 6 Sr, 2 Ca and 4 U, and corners with 6 Sr. Through its 6 N, U shares edges with 6 Sr, 4 Ca and 2 U, and corners with 6 Sr.", "No moments survive from a start with parallel spins.", "The band gap is direct, at the zone-boundary point k = (0.5, 0, −0.5). The conduction bands are as low at the zone-boundary point k = (0, 0, 0.5), to within 0.01 eV. Here k is in the reciprocal axes of the conventional cell."]}, "run_times": {"relaxation_and_ground_state": ["The learned potential PET-OMat, first guess at the structure, which DFT may not use (8 atoms): 9 s on 4 vCPUs (AMD EPYC).", "r²SCAN single point, 3 runs (8 atoms): from 5 s (48 k-points) to 16 s (288 k-points) on 4 vCPUs (Intel Xeon), summing to 33 s.", "r²SCAN relaxation (8 atoms, 80 k-points, 7 steps): 69 s on 4 vCPUs (Intel Xeon).", "r²SCAN single point with band energies, 2 runs (8 atoms, 80 k-points): 13 s (bands at 20 k-points) and 24 s (bands at 137 k-points) on 4 vCPUs (Intel Xeon).", "r²SCAN+SOC single point with band energies (8 atoms, 48 k-points, bands at 12 k-points): 20 s on 4 vCPUs (Intel Xeon).", "r²SCAN+SOC single point with band energies (8 atoms, 48 k-points, with a search for the band edges over many further k-points): 10 s on 16 vCPUs (Intel Xeon).", "Together these used 14 vCPU-minutes."]}}